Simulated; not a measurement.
{"property": "hyperfine couplings of a paramagnetic defect, as ESR and ENDOR would see them", "host": "α-Al₂O₃", "formula": "Al2O3", "defect": "an interstitial O", "symbol": "O_i", "charge": -1, "spin_S": "1/2", "method": "Every coupling is calculated by DFT, and not measured, in the plane-wave PAW program VASP 6.6.1 (a patched build), with the tensors as in Szász, Hornos, Marsman and Gali (Phys. Rev. B 88, 075202). Each is under its method's name: the screened hybrid HSE06; DD-PBE0, an unscreened hybrid with a share of 1/ε∞ = 0.322 of exact exchange (with ε∞ from r²SCAN in our DFT code); the meta-GGA r²SCAN; or the GGA PBEsol. With less exact exchange a trapped carrier tends to spread further. The cell has 190 sites, on r²SCAN's lattice from our DFT code, with the Γ point alone, a cutoff of 400 eV and the PAW files Al_GW and O. The starting structure and the spin came from an earlier search over sites, shapes and spins, in r²SCAN and HSE06 in our DFT code. HSE06 relaxed it at that spin, aiming at forces under 0.05 eV/Å. Each method was then made self-consistent at that one structure and spin, from HSE06's orbitals. The contact term includes VASP's perturbative term for the core's polarisation at O, which VASP finds with a GGA's potential in every method. It leaves out the frozen core's polarisation at Al. The calculation is scalar-relativistic, with no spin–orbit coupling, and so has no g shift and no orbital term. It has no vibrations either. Nuclear spins, moments and abundances are from EasySpin's table, after Stone (IAEA INDC(NDS)-0658 and 0650).", "lab_check": "For nuclei other than transition-metal guests' own, the method passed its check against 73 measured couplings of 45 centres: HSE06's median error in a coupling's size was 7%, with 65 within 30%. DD-PBE0's was 7%, r²SCAN's 10% and PBEsol's 19%. HSE06's median error in 16 measured quadrupole couplings' sizes was 8%, and 58 of 71 centres had the point group of their source's model. Signs weren't checked, and many of the measured values were read from abstracts or from others' tables. Another 8 measured centres have no finished calculation.", "known_error": "In tests in HSE06 on a few centres, the largest coupling of the atom with the most spin changed by up to 7% in a cell twice as large (5 centres, in SiC, AlN, Si₃N₄ and HfO₂), by up to 3% with a higher cutoff and finer grids (9 centres), and by under 1% when relaxed further (10). In the first two of those tests, weaker couplings changed by up to 11% and 6%. All of those were at the Γ point. For five more centres in smaller cells of InGaZnO₄, In₂O₃ and ZnO, three of them at a mean-value point, the higher cutoff and finer grids changed none by over 4%. In narrower gaps the spin reaches further, and the errors are larger: for Se⁺ in Si, in PBEsol, 512 sites on a mesh changed the nearest Si's coupling by about 20%, and a weaker one by over a factor of two. Each PAW file was tested on a few small radicals or free ions, against all-electron X2C in PySCF in the same functional, with the coupling's operator by our own code. Each isotope below has VASP's error in a for the worst test with s-like spin, and for the worst with pure p or d spin, whose a comes from polarisation alone, where there was such a test. Those errors are percentages of the all-electron HSE06 value, and a positive one lies on the side away from zero. With p or d spin, much of r²SCAN's and PBEsol's difference from HSE06 in a is this error in the core's treatment, so b and the atoms' spins compare the functionals more fairly. The field gradients weren't tested in that way. Quadrupole couplings of B, Zn, Ga, Ge and In may be somewhat off. Searching 61 defects again, with three times the random moves, found a lower state at 7 of their 183 stable charges (4%).", "definitions": "Couplings are for H = S·A·I, with the state's whole spin S, and include the sign of the isotope's magnetic moment. The isotropic part a is the contact term. The axial part b is half of the dipolar principal value of largest size, so an axial tensor has a + 2b along its axis and a − b across it. At g = 2, 28.0 MHz splits a line by 1 mT. Vzz is the electric field gradient's principal value of largest size, and η is |Vxx − Vyy|/|Vzz|. In the methods other than HSE06, b and Vzz are from the principal values whose axes lie nearest to HSE06's. An atom's spin is the net spin, in electrons, of all the space that is nearer to it than to any other atom, so a vacancy's is shared among its neighbours. The parts by angular momentum are those within its PAW sphere, which misses much of a diffuse orbital and can take in some of a neighbour's. Places are in Å from the defect's middle. They and the axes are in the Cartesian frame of the primitive cell below. A small v is a vacancy.", "notes": ["In the search this charge was never the lowest, at any Fermi level in the gap, so it would be seen only out of equilibrium, as after light or irradiation.", "The quadrupole coupling of Al may be somewhat too small, through its PAW file."], "structure_in_HSE06": {"in_words": "One O lies 0.95 Å from a 4-fold site of O, with 3 Al at 1.84 to 1.99 Å and 3 O at 1.86 to 2.33 Å. Of the host's other atoms, these have drawn apart: Al–O from 1.97 to 2.79 Å.", "atoms_as_element_x_y_z_spin": ["O 0.00 -0.54 -0.75 0.47", "Al 1.66 -0.07 -1.40 0.00", "Al -0.68 -1.33 0.78 -0.01", "O 0.00 0.54 0.75 0.47", "Al -0.68 1.32 -0.78 -0.01", "O 1.04 -1.58 -2.35 0.04", "O -1.58 0.15 -2.32 0.01", "Al -0.71 -1.36 -2.99 0.00", "O 0.73 1.38 -2.16 0.00", "O 0.02 -2.93 0.01 0.00", "O 2.36 -1.25 -0.01 0.00"]}, "spin_on_all_atoms_by_element": {"HSE06": {"Al": -0.02, "O": 1.02}, "DD-PBE0": {"Al": -0.02, "O": 1.02}, "r²SCAN": {"Al": -0.01, "O": 1.02}, "PBEsol": {"Al": 0.0, "O": 1.0}}, "isotopes": {"¹⁷O": {"I": "5/2", "γ/2π_MHz/T": -5.774, "Q_barn": -0.0256, "natural_abundance_percent": 0.038, "tests_on_radicals": {"with s-like spin": {"all_electron_a_in_HSE06_MHz": -275, "VASP's_error_percent": {"HSE06": 3, "r²SCAN": 15, "PBEsol": 6}}, "with pure p spin": {"all_electron_a_in_HSE06_MHz": -58.8, "VASP's_error_percent": {"HSE06": 5, "r²SCAN": 69, "PBEsol": 19}}, "VASP's_error_in_b_in_HSE06_percent": 2}}, "²⁷Al": {"I": "5/2", "γ/2π_MHz/T": 11.103, "Q_barn": 0.1466, "natural_abundance_percent": 100.0, "tests_on_radicals": {"with s-like spin": {"all_electron_a_in_HSE06_MHz": 640, "VASP's_error_percent": {"HSE06": -1, "r²SCAN": -5, "PBEsol": 0}}, "with pure p spin": {"all_electron_a_in_HSE06_MHz": -118, "VASP's_error_percent": {"HSE06": 4, "r²SCAN": 11, "PBEsol": -4}}, "VASP's_error_in_b_in_HSE06_percent": 0}}}, "about_the_shells": "No symmetry was imposed on the runs. The approximate point group has those of the crystal's operations that keep the nearby atoms within 0.07 Å (0.2 Å in a flexible network, if its bonds match), and the main spins and their couplings within 15%, in HSE06 or on a mesh if one was run. Spins and tensors are averaged over it, since the supercell and its k-point often have less symmetry than the defect. Where they split like nuclei by more than that, the group found is too low. A shell is the nuclei of one element that lie about as far from the defect's middle and whose principal values match within about 5% of the largest, by symmetry or by chance. Its values are their mean, and its place, neighbours and axis are those of one of them. Only the defect's own atoms, those with the most spin and the most strongly coupled are given, and none that lies nearly as close to the defect's image in the next cell. The values are for one frozen structure, whose spin can be gathered on fewer atoms than ESR finds. A real centre that hops or tunnels between like distortions shows their average, and one on another of the host's sites may differ.", "approximate_point_group": "C2", "shells": [{"nucleus": "¹⁷O", "count": 2, "role": "the defect's own and the one with the most spin in HSE06", "place_Å": "0.00 -0.54 -0.75", "neighbours": "3 Al at 1.84 to 1.99 Å and 1 O at 1.86 Å", "spin_on_each_atom": {"HSE06": 0.468, "DD-PBE0": 0.474, "r²SCAN": 0.46, "PBEsol": 0.443}, "spin_in_its_sphere_in_HSE06": {"s": 0.01, "p": 0.416}, "isotropic_a_MHz": {"HSE06": -60.3, "DD-PBE0": -65.0, "r²SCAN": -84.7, "PBEsol": -44.8}, "core's_part_of_a_in_HSE06_MHz": 71.0, "axial_b_MHz": {"HSE06": -83.8, "DD-PBE0": -85.1, "r²SCAN": -82.6, "PBEsol": -77.2}, "principal_values_in_HSE06_MHz": [-228, 23.7, 23.2], "axis_of_b_in_HSE06": "0.01 0.59 0.81", "quadrupole_coupling_eQVzz/h_MHz": {"HSE06": -5.86, "DD-PBE0": -6.0, "r²SCAN": -5.67, "PBEsol": -5.22}, "η_in_HSE06": 0.53}, {"nucleus": "¹⁷O", "count": 2, "place_Å": "1.04 1.58 2.34", "from_the_nearest_atom_with_the_most_spin_Å": 2.16, "neighbours": "4 Al at 1.82 to 1.99 Å", "spin_on_each_atom": {"HSE06": 0.038, "DD-PBE0": 0.036, "r²SCAN": 0.043, "PBEsol": 0.048}, "spin_in_its_sphere_in_HSE06": {"s": 0.003, "p": 0.032}, "isotropic_a_MHz": {"HSE06": -27.6, "DD-PBE0": -27.6, "r²SCAN": -30.7, "PBEsol": -28.5}, "core's_part_of_a_in_HSE06_MHz": 5.17, "axial_b_MHz": {"HSE06": -6.98, "DD-PBE0": -6.66, "r²SCAN": -7.81, "PBEsol": -8.33}, "principal_values_in_HSE06_MHz": [-41.6, -20.7, -20.7], "axis_of_b_in_HSE06": "0.68 0.38 0.63", "quadrupole_coupling_eQVzz/h_MHz": {"HSE06": 2.11, "DD-PBE0": 2.15, "r²SCAN": 2.01, "PBEsol": 1.86}, "η_in_HSE06": 0.72}, {"nucleus": "²⁷Al", "count": 2, "place_Å": "-0.68 1.32 -0.78", "from_the_nearest_atom_with_the_most_spin_Å": 1.85, "neighbours": "7 O at 1.85 to 2.14 Å", "spin_on_each_atom": {"HSE06": -0.008, "DD-PBE0": -0.009, "r²SCAN": -0.007, "PBEsol": -0.004}, "spin_in_its_sphere_in_HSE06": {"s": -0.004, "p": -0.004}, "isotropic_a_MHz": {"HSE06": -32.9, "DD-PBE0": -35.9, "r²SCAN": -27.8, "PBEsol": -23.2}, "axial_b_MHz": {"HSE06": 0.84, "DD-PBE0": 0.87, "r²SCAN": 0.75, "PBEsol": 0.82}, "principal_values_in_HSE06_MHz": [-34.4, -33.0, -31.2], "quadrupole_coupling_eQVzz/h_MHz": {"HSE06": 2.27, "DD-PBE0": 2.32, "r²SCAN": 2.17, "PBEsol": 2.11}, "η_in_HSE06": 0.52}, {"nucleus": "²⁷Al", "count": 2, "place_Å": "1.66 0.07 1.40", "from_the_nearest_atom_with_the_most_spin_Å": 1.84, "neighbours": "6 O at 1.84 to 2.06 Å", "spin_on_each_atom": {"HSE06": -0.005, "DD-PBE0": -0.005, "r²SCAN": -0.005, "PBEsol": -0.004}, "spin_in_its_sphere_in_HSE06": {"s": -0.001, "p": -0.003, "d": -0.001}, "isotropic_a_MHz": {"HSE06": -12.8, "DD-PBE0": -13.3, "r²SCAN": -13.1, "PBEsol": -12.3}, "axial_b_MHz": {"HSE06": 0.76, "DD-PBE0": 0.74, "r²SCAN": 0.68, "PBEsol": 0.75}, "principal_values_in_HSE06_MHz": [-13.8, -13.2, -11.2], "axis_of_b_in_HSE06": "0.90 -0.18 0.39", "quadrupole_coupling_eQVzz/h_MHz": {"HSE06": -8.15, "DD-PBE0": -8.19, "r²SCAN": -7.9, "PBEsol": -8.0}, "η_in_HSE06": 0.75}, {"nucleus": "²⁷Al", "count": 2, "place_Å": "1.67 -2.78 -3.55", "from_the_nearest_atom_with_the_most_spin_Å": 3.95, "neighbours": "6 O at 1.82 to 2.02 Å", "spin_on_each_atom": {"HSE06": 0.003, "DD-PBE0": 0.003, "r²SCAN": 0.003, "PBEsol": 0.004}, "spin_in_its_sphere_in_HSE06": {"s": 0.001, "p": 0.002, "d": 0.001}, "isotropic_a_MHz": {"HSE06": 8.55, "DD-PBE0": 7.69, "r²SCAN": 10.6, "PBEsol": 13.2}, "axial_b_MHz": {"HSE06": 1.02, "DD-PBE0": 0.96, "r²SCAN": 1.14, "PBEsol": 1.29}, "principal_values_in_HSE06_MHz": [10.6, 7.54, 7.53], "axis_of_b_in_HSE06": "-0.30 0.68 0.67", "quadrupole_coupling_eQVzz/h_MHz": {"HSE06": -8.79, "DD-PBE0": -8.87, "r²SCAN": -8.48, "PBEsol": -8.48}, "η_in_HSE06": 0.3}, {"nucleus": "²⁷Al", "count": 2, "place_Å": "-0.71 1.36 2.99", "from_the_nearest_atom_with_the_most_spin_Å": 2.48, "neighbours": "6 O at 1.86 to 2.03 Å", "spin_on_each_atom": {"HSE06": 0.001, "DD-PBE0": 0.001, "r²SCAN": 0.001, "PBEsol": 0.003}, "spin_in_its_sphere_in_HSE06": {"s": -0.001, "p": -0.001, "d": 0.001}, "isotropic_a_MHz": {"HSE06": -7.11, "DD-PBE0": -7.49, "r²SCAN": -6.6, "PBEsol": -4.16}, "axial_b_MHz": {"HSE06": 0.75, "DD-PBE0": 0.74, "r²SCAN": 0.75, "PBEsol": 0.87}, "principal_values_in_HSE06_MHz": [-7.9, -7.83, -5.6], "axis_of_b_in_HSE06": "-0.17 0.33 0.93", "quadrupole_coupling_eQVzz/h_MHz": {"HSE06": 5.51, "DD-PBE0": 5.58, "r²SCAN": 5.28, "PBEsol": 5.22}, "η_in_HSE06": 0.22}, {"nucleus": "²⁷Al", "count": 2, "place_Å": "1.66 2.77 0.88", "from_the_nearest_atom_with_the_most_spin_Å": 2.78, "neighbours": "6 O at 1.86 to 1.99 Å", "spin_on_each_atom": {"HSE06": -0.001, "DD-PBE0": -0.001, "r²SCAN": -0.001, "PBEsol": -0.001}, "isotropic_a_MHz": {"HSE06": -0.59, "DD-PBE0": -0.6, "r²SCAN": -0.55, "PBEsol": -0.56}, "axial_b_MHz": {"HSE06": 0.54, "DD-PBE0": 0.55, "r²SCAN": 0.54, "PBEsol": 0.52}, "principal_values_in_HSE06_MHz": [-1.2, -1.05, 0.49], "axis_of_b_in_HSE06": "0.58 0.81 0.08", "quadrupole_coupling_eQVzz/h_MHz": {"HSE06": -1.23, "DD-PBE0": -1.24, "r²SCAN": -1.16, "PBEsol": -1.19}, "η_in_HSE06": 0.91}], "agreement_between_methods": {"about": "Each is against HSE06. The overlap is 1 − Σ|s − s′|/Σ(|s| + |s′|) over all atoms, and is 1 where their spins are the same. The counts and the mean are over the shells above that have a principal value of 5 MHz or more in HSE06, and the mean is of the changes' sizes, in the principal value whose axis lies nearest to that of HSE06's largest.", "DD-PBE0": {"overlap_of_the_atoms'_spins": 0.99, "shells_with_the_same_sign_of_a": "6 of 6", "same_strongest_shell": true, "mean_change_in_the_largest_principal_value_percent": 5}, "r²SCAN": {"overlap_of_the_atoms'_spins": 0.98, "shells_with_the_same_sign_of_a": "6 of 6", "same_strongest_shell": true, "mean_change_in_the_largest_principal_value_percent": 11}, "PBEsol": {"overlap_of_the_atoms'_spins": 0.95, "shells_with_the_same_sign_of_a": "6 of 6", "same_strongest_shell": true, "mean_change_in_the_largest_principal_value_percent": 23}}, "host_crystal": {"space_group": "R-3c", "primitive_cell_Å": ["-4.7596 0.0000 0.0000", "2.3798 -4.1219 0.0000", "-2.3798 1.3740 4.3321"], "supercell_matrix": [[-2, -3, -1], [0, 2, -1], [3, 0, -1]], "nearest_image_Å": 12.7}, "run_times": ["a rough start in PBEsol or PBEsol+U, an HSE06 relaxation, and the couplings in HSE06 and then in the three other methods, in VASP (191 atoms): 3,036 s on 16 vCPUs (AMD EPYC)."]}